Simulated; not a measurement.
{"formula": "Y2Zn3Sn", "space_group": "Pmm2", "property": "Mössbauer parameters", "of": {"nucleus": "119Sn"}, "method": {"name": "r²SCAN", "program": "dft", "known_error": "In our tests its isomer shifts missed 27 measured ones by 0.12 mm/s on average, and its splittings were typically a quarter off, and too large for tin(II)."}, "notes": ["The parameters are for atoms at rest. Velocities are for the γ ray of 23.87 keV. The splitting has the sign of eQVzz, for the excited level's tabulated quadrupole moment Q of −132 mb (Stone, IAEA, INDC(NDS)-0833, 2021).", "The isomer shift is against CaSnO₃ or SnO₂, from the density at the nucleus by a straight line that is fitted to the measured shifts of 27 sites. How well it ranks similar crystals hasn't been tested.", "Spin–orbit coupling is left out, which can move the gradients at and beside Sn. In our tests it moved some heavy elements' by next to nothing, and Bi's in Bi₂Se₃ by over half."], "values": {"sites": {"Sn": {"isomer_shift_mm_per_s": 1.76, "quadrupole_splitting_mm_per_s": -0.82, "Vzz_1e21_V_per_m2": 9.84, "asymmetry": 0.04, "Vzz_axis": "along a"}}}, "structure": {"cell": {"a": 3.7, "b": 4.453, "c": 7.774}, "sites": [["Y", "1a", 0, 0, 0], ["Y", "1b", 0, 0.5, 0.477], ["Zn", "1c", 0.5, 0, 0.3167], ["Zn", "1c", 0.5, 0, 0.6343], ["Zn", "1d", 0.5, 0.5, 0.1685], ["Sn", "1d", 0.5, 0.5, 0.8222]], "relaxed_in": "r²SCAN", "starting_structure": "a calculated one from the Alexandria database"}, "ground_state": {"method": "r²SCAN", "program": "dft", "energy_above_hull_meV_per_atom": 43, "magnetic_order": "none"}, "notes_on_the_results": {"notes": ["By Löwdin's projections, Sn's valence shell holds 1.45 s and 3.52 p electrons, of which the p orbital along the axis of Vzz holds 1.05 electrons, and the two across it 1.23 each on average. These counts move charge from anions to cations, so they compare only between sites with like neighbours, and to about 0.03 electron. In our tests an imbalance of under 0.2 electron followed the gradient poorly. In a few test crystals an s electron was worth about +3.6 mm/s of shift, and a p electron −0.4.", "The remaining notes are on the crystal's structure and ground state.", "Another structure of this formula, one from Alexandria in space group Fmmm, lies 22 meV per atom below the crystal."]}, "run_times": {"this_property": ["r²SCAN single point with electric field gradients (6 atoms, 3,120 k-points): 17 s on 16 vCPUs (AMD EPYC).", "r²SCAN single point with electric field gradients (6 atoms, 1,440 k-points): 76 s on 4 vCPUs (Intel Xeon).", "r²SCAN single point (6 atoms, 700 k-points, spin-polarised): 6.6 min on 4 vCPUs (Intel Xeon).", "Together these used 36 vCPU-minutes."]}}